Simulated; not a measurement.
{"formula": "Mn2Co", "space_group": "I4/mmm", "property": "orbital make-up of the electronic states", "method": {"name": "r²SCAN, with Löwdin's projections of the states", "program": "our DFT code", "known_error": "In our tests on 61 crystals, our DFT code and VASP agreed within 0.05 eV on a centre and 1 point on a share nine times in ten, but another choice of orbitals often changes a share by 10 to 60% of itself, and typically moves a centre by 0.1 eV, or by 0.3 for an early metal's d and 0.7 for a metal's p."}, "notes": ["Our DFT code projects the states on free atoms' orbitals, made orthogonal by Löwdin's method, and our own script averages over energy, so counts and shares are approximate.", "A shell's centre is the mean energy of the middle 80% of its filled states, over all its element's atoms, and its marks are the means around their 10% and 90% points. Its count includes its share of the bonds, so a formally empty shell has one too.", "Energies are from the Fermi level, and states are counted down to −12 eV. A shell may have gaps between its marks, so its centre is a mean and needn't be a level. Weight in a distant band can pull a mark far out, and the centre too.", "Densities of states are of both spins, and are converged to about 5%, except beside narrow peaks and in dips. Those at the Fermi level are averaged over about 0.1 eV, so beside a steep edge they take in its tail.", "The rest of the states lies in shells that aren't named, such as most elements' outer s, or in no orbital, as between the atoms. Most metals' empty p shells aren't projected on, so their neighbours' counts and shares take in part of that weight.", "The remaining notes are on the crystal's structure and ground state.", "r²SCAN can give a metal moments that are too large, or that the real one lacks, and can choose the wrong order.", "r²SCAN's large moments on Mn made several metals' volumes over 5% too large in our tests."], "caution": "Some of these results are doubtful; see the notes after them.", "structure": {"cell": {"a": 2.974, "c": 8.509}, "sites": [["Mn", "4e", 0, 0, 0.3385], ["Co", "2a", 0, 0, 0]], "relaxed_in": "r²SCAN", "starting_structure": "a calculated one from the Alexandria database"}, "values": {"filled_shells": {"Mn 3d": {"electrons_per_atom": 5.7, "centre_eV": -2.48, "lower_mark_eV": -4.1, "upper_mark_eV": -0.8}, "Co 3d": {"electrons_per_atom": 7.9, "centre_eV": -1.8, "lower_mark_eV": -3.9, "upper_mark_eV": -0.6}}, "states_at_the_fermi_level_per_eV_per_atom": 0.15, "mean_states_per_eV_per_atom_in_ranges_from_the_fermi_level": {"−1.5 to 0 eV": 1.7, "−0.3 to 0 eV": 0.64, "0 to 0.3 eV": 0.061, "0 to 1.5 eV": 0.38}, "shares_at_the_fermi_level_percent": {"Mn 3d": 50, "Co 3d": 17, "the rest": 34}, "states_at_the_fermi_level_per_eV_per_atom_of_its_element": {"Mn 3d": 0.11, "Co 3d": 0.075}}, "ground_state": {"method": "r²SCAN", "program": "our DFT code", "energy_above_hull_meV_per_atom": 0, "magnetic_order": "antiferromagnetic"}, "notes_on_the_results": {"notes": ["Averaged over about 0.1 eV, the curve that gives the ranges' means has 0.336 at its own Fermi level, so the figures at the Fermi level depend much on how the states are smeared and sampled.", "Within 1.5 eV of the Fermi level the density of states, per eV and atom and averaged over about 0.1 eV, is highest (2.63) at −1.05 eV. It stays above half of that from −1.58 to −0.38 eV, which reaches beyond those 1.5 eV. Within 1.5 eV of the Fermi level it is lowest (0.059) at +0.15 eV.", "The remaining notes are on the crystal's structure and ground state.", "The crystal's relaxation moved far from the starting structure.", "The crystal's relaxation began in space group C2/m with 6 atoms in the primitive cell, and ended within 0.03 Å of the higher symmetry of space group I4/mmm."]}, "run_times": {"this_property": ["Our DFT code, r²SCAN single point with density of states (12 atoms, 336 k-points, 2,112-point k-mesh for the density of states, spin-polarised): 63 s on 16 vCPUs (AMD EPYC)."]}}